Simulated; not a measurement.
{"formula": "EuAt2·2H2O", "space_group": "C2/c", "property": "band gap", "method": {"name": "HSE06, without phonons or spin–orbit coupling", "program": "our DFT code", "known_error": "In our tests on three rock-salt chalcogenides of divalent europium, HSE06's gap was 1 to 1.5 eV narrower than the measured one, and we have no test on its other compounds."}, "notes": ["The least direct gap is taken within one spin.", "With divalent europium this gap depends on the code: VASP's is usually about 0.3 eV narrower than our DFT code's.", "HSE06 with spin–orbit coupling isn't set up here for magnets.", "Spin–orbit coupling, which is left out, may change this gap.", "Coordinates of k are in the reciprocal axes of the conventional cell.", "The remaining notes are on the crystal's structure and ground state.", "Nearly all the compounds of At from which the hull is built are copies of like elements' compounds, so a missing competing phase is likelier than usual.", "r²SCAN can make the volume of a compound of divalent Eu 5% too small. Spin–orbit coupling, left out unless a result names it, is strong in At. In our r²SCAN tests it raised four astatides' formation energies by 0.2 eV per At atom, lowered KAtF₄'s by as much, and narrowed the astatides' gaps by up to 0.9 eV.", "r²SCAN puts europium's filled 4f states too high, so the real gap may be much wider than r²SCAN's.", "The ground state's two gaps alone don't show whether spin–orbit coupling has inverted the bands.", "r²SCAN can choose the wrong magnetic order, or give one to a crystal that really has none."], "caution": "The crystal's structure or ground state is in some doubt; see the notes after the results.", "values": {"band_gap_eV": 2.84, "gap_type": "indirect, but nearly direct", "valence_top_at": "zone-boundary point k = (1, 0, 0)", "conduction_bottom_at": "Γ", "least_direct_gap_eV": 2.87, "least_direct_gap_at": "Γ", "band_gap_with_spin_orbit_eV": null}, "structure": {"cell": {"a": 10.907, "b": 7.573, "c": 8.397, "beta": 108.57}, "sites": [["Eu", "4e", 0, 0.0919, 0.25], ["O", "8f", 0.0112, 0.1964, 0.9468], ["H", "8f", 0.0622, 0.273, 0.6091], ["H", "8f", 0.0865, 0.2713, 0.957], ["At", "8f", 0.2039, 0.4709, 0.3336]], "relaxed_in": "r²SCAN", "starting_structure": "a guess, made by putting other elements into another crystal's structure, with its cell estimated from like compounds, by learned potentials and a fit to DFT's volumes"}, "ground_state": {"method": "r²SCAN", "program": "our DFT code", "energy_above_hull_meV_per_atom": 3, "band_gap_eV": 1.05, "band_gap_with_spin_orbit_eV": 0.78, "magnetic_order": "ferromagnetic", "kind_of_order_is_decided_in_this_method": false}, "notes_on_the_results": {"notes": ["Both edges belong to the majority spin.", "The remaining notes are on the crystal's structure and ground state.", "The magnetic order is undecided, since the lowest states are too close to rank with confidence.", "The gap depends on the order: in r²SCAN and on the same k-points, another state, with opposed spins and no net moment, has a gap that is 0.14 eV wider."]}, "run_times": {"this_property": ["Our DFT code, HSE06 single point with band energies (18 atoms, 30 k-points, bands at 4 k-points, spin-polarised): 2.2 min on 16 vCPUs (Intel Xeon)."]}}